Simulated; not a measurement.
{"formula": "Mg8Rh2Bi3", "space_group": "Cmmm", "property": "Bader charges", "method": {"name": "r²SCAN, with Bader's analysis of the density", "program": "our DFT code", "known_error": "In our tests on over 100 crystals, our DFT code's and VASP's mean charges of an element differed by 0.01 e in the median, and by about 0.3 e at most, in perchlorates, where our DFT code's match a calculation with all the electrons."}, "notes": ["Sites are numbered by element in the order of the structure's list, and are given only where an element's atoms differ by 0.05 e or more.", "A Bader charge is not an oxidation state: in a salt it's usually smaller, and in an alloy it also counts how the atoms share the space.", "Our own script averages the atoms' charges, and gives any maximum of the density on a bond between two like atoms of a non-metal or metalloid to those atoms.", "Electrons between the atoms, as in an electride, count as an atom's unless the density has a maximum there.", "The values leave out spin–orbit coupling."], "values": {"mean_charges_e": {"Mg": 1.46, "Rh": -3.53, "Bi": -1.53}, "charges_of_unlike_sites_e": {"Bi1": -1.22, "Bi2": -1.69}, "mean_basin_volumes_Å3": {"Mg": 8.2, "Rh": 49.7, "Bi": 44.8}}, "structure": {"cell": {"a": 9.13, "b": 13.88, "c": 4.724}, "sites": [["Mg", "4i", 0, 0.1822, 0], ["Mg", "4i", 0, 0.3775, 0], ["Mg", "8q", 0.2128, 0.1483, 0.5], ["Rh", "4j", 0, 0.2878, 0.5], ["Bi", "2c", 0.5, 0, 0.5], ["Bi", "4g", 0.1773, 0, 0]], "relaxed_in": "r²SCAN", "starting_structure": "a calculated one from the Alexandria database"}, "ground_state": {"method": "r²SCAN", "program": "our DFT code", "energy_above_hull_meV_per_atom": 139, "magnetic_order": "none"}, "run_times": {"this_property": ["Our DFT code, r²SCAN single point with Bader charges (13 atoms, 288 k-points): 9 s on 16 vCPUs (AMD EPYC)."]}}